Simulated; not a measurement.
{"formula": "TaTe4I", "space_group": "P-1", "property": "relaxed structure and formation energy", "method": {"name": "r²SCAN+rVV10", "program": "dft", "known_error": "On layered crystals in our tests, it missed measured formation enthalpies by 0.08 eV per atom and volumes by 1.9% on average. Its competing phases and elements may have used one too. Put on one zero, their energies agreed within 0.13 meV per atom in nine of ten, but about one magnetic run in fifty ended in another state."}, "notes": ["A learned potential took the relaxation's first steps, and DFT finished it. No distortion of lower symmetry was looked for, except any that an order of spins or orbitals brings, so the crystal may be unstable against one.", "The values with spin–orbit coupling rest on a further run, with no atom moved. All the others leave it out.", "The hull is built from a list of measured and predicted phases of these elements, in the same method. Most of those were relaxed by a learned potential and then loosely by DFT, which in a few left the potential's cell as it was.", "In our tests the cohesive energies of 22 transition metals missed by 0.4 eV per atom on average, and a compound carries its elements' errors in proportion.", "A label such as Te1 counts that element's sites, in the structure's order.", "The formation energy is relative to bcc Ta, trigonal Te and solid I₂.", "Our list of phases has no other structure of this formula, so none was compared."], "caution": "Some of these results are doubtful; see the notes after them.", "structure": {"cell": {"a": 6.729, "b": 7.918, "c": 8.568, "alpha": 112.53, "beta": 102.53, "gamma": 101.03}, "sites": [["Ta", "2i", 0.2495, 0.0013, 0.4989], ["Te", "2i", 0.0315, 0.8773, 0.7069], ["Te", "2i", 0.1198, 0.3288, 0.6704], ["Te", "2i", 0.3836, 0.8568, 0.1916], ["Te", "2i", 0.4614, 0.7483, 0.5751], ["I", "2i", 0.2489, 0.4004, 0.0728]], "relaxed_in": "r²SCAN+rVV10", "before_relaxation": {"source": "a calculated one from the Materials Project", "space_group": "P-1", "cell": {"a": 6.772, "b": 8.079, "c": 8.919, "alpha": 113.8, "beta": 102.01, "gamma": 101.08}, "sites": [["Ta", "2i", 0.2496, 0.0008, 0.4993], ["Te", "2i", 0.0236, 0.8712, 0.6908], ["Te", "2i", 0.1219, 0.3248, 0.6753], ["Te", "2i", 0.3865, 0.8575, 0.2016], ["Te", "2i", 0.4594, 0.7506, 0.5682], ["I", "2i", 0.2464, 0.3981, 0.0676]]}}, "values": {"formation_energy_eV_per_atom": -0.318, "energy_above_hull_meV_per_atom": 0, "cohesive_energy_eV_per_atom": 3.62, "band_gap_eV": 0.44, "gap_is_direct": false, "least_direct_gap_eV": 0.5, "density_g_per_cm3": 6.93, "volume_Å3_per_atom": 32.67, "magnetic_order": "none", "formation_energy_with_spin_orbit_eV_per_atom": -0.31, "band_gap_with_spin_orbit_eV": 0.36, "least_direct_gap_with_spin_orbit_eV": 0.41, "dimensions_of_bonding": 2, "is_polar": false, "nearest_neighbours_Å": {"Te–Te": 2.81, "Ta–Te": 2.85, "Te–I": 3.16}, "neighbours": {"Ta": "8 Te (2 at 2.85, 5 at 2.86 and 1 at 2.87 Å) and 2 Ta at 3.36 and 3.37 Å [distorted TaTe₈ square antiprism]", "Te1": "1 Te at 2.84 Å and 2 Ta at 2.86 and 2.87 Å", "Te2": "1 Te at 2.84 Å, 2 Ta at 2.85 and 2.86 Å and 1 I at 3.16 Å", "Te3": "1 Te at 2.81 Å, 2 Ta at 2.86 Å and 1 I at 3.23 Å", "Te4": "1 Te at 2.81 Å and 2 Ta at 2.85 and 2.86 Å", "I": "2 Te at 3.16 and 3.23 Å (89° apart)"}, "lowest_mixture_of_other_formulas": [{"formula": "Ta7Te24I10", "space_group": "P-1", "share_of_atoms": 0.683, "formation_energy_eV_per_atom": -0.346, "structure_is_from": "the Materials Project"}, {"formula": "TaTe4", "space_group": "P4/ncc", "share_of_atoms": 0.25, "formation_energy_eV_per_atom": -0.297, "structure_is_from": "the Materials Project"}, {"formula": "Te", "share_of_atoms": 0.067}], "energy_above_that_mixture_meV_per_atom": -8}, "notes_on_the_results": {"notes": ["With a gap as narrow as this crystal's, r²SCAN+rVV10 can put the wrong valley lowest, as it does in Ge.", "The strongest bonds, judged by their lengths, form layers, and the shortest contact between those is Te–Te at 3.82 Å.", "No moments survive from a start with parallel spins.", "The band gap is indirect, from the zone-boundary point k = (0, 0.5, −0.5) to a point near k = (0.2, −0.13, 0.04). The least direct gap lies at the zone-boundary point k = (0, 0.5, −0.5). Here k is in the reciprocal axes of the conventional cell.", "Spin–orbit coupling changes the gap little, and narrows the direct gaps little on average, so the bands are taken not to be inverted by it.", "In r²SCAN+rVV10, a gap as narrow as this crystal's is often half the real one, or less."]}, "run_times": {"relaxation_and_ground_state": ["r²SCAN+rVV10 single point, 2 runs (12 atoms): 10 s (36 k-points, spin-polarised) and 16 s (128 k-points) on 16 vCPUs (AMD EPYC).", "r²SCAN+rVV10 single point (12 atoms, 36 k-points): 14 s on 4 vCPUs (AMD EPYC).", "r²SCAN+rVV10 relaxation, 2 runs (12 atoms): 19 s (120 k-points, 2 steps) and 27 s (48 k-points, 12 steps) on 16 vCPUs (AMD EPYC).", "r²SCAN+rVV10 single point with band energies, 3 runs (12 atoms, 72 k-points): from 10 s (bands at 30 k-points) to 30 s (bands at 204 k-points) on 16 vCPUs (AMD EPYC), summing to 55 s.", "r²SCAN+rVV10+SOC single point with band energies, 2 runs (12 atoms, 36 k-points): 23 s (bands at 14 k-points) and 53 s (with a search for the band edges over many further k-points) on 16 vCPUs (AMD EPYC).", "Together these used 55 vCPU-minutes."]}}